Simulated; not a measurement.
{"formula": "AgCuAl2Se4", "space_group": "I-42m", "property": "point defect", "of": {"defect": "Cu on Ag's site"}, "method": {"name": "r²SCAN supercell at one k-point, searched from several starting structures in PBEsol, corrected for its size, and set against HSE06's band edges", "program": "VASP 6.6.1, with our DFT code for the band edges and the permittivity, and pydefect 0.10.1 for the correction", "known_error": "This sort of defect wasn't checked systematically, but donors' levels deeper than 0.1 eV were 0.4 eV from measured ones on average, and anion vacancies' 0.6 eV; formation energies were 0.5 eV off for Schottky and Frenkel pairs, nearly all in halides, and a like calculation of neutral oxygen vacancies was 0.8 eV off."}, "notes": ["Charges from +2 to −2 were calculated, in a supercell of 48 atoms whose images lie 10.6 Å apart. There, at one mean-value k-point, away from Γ, VASP relaxed 14 defect structures with PBEsol, and then, with r²SCAN, the best at each charge that the defect held. A relaxation stops, often at its first step in the second functional, once it is predicted to gain under 4 meV more in the first or 8 meV in the second, and that gain is counted. One that runs out of steps may have up to 50 meV left. The size correction (after Kumagai and Oba) uses a static permittivity of 8.3 to 8.9 by axis.", "Where Cu has a partly filled d or f shell, its levels are less sure, since r²SCAN misplaces such a shell.", "An electron that might trap itself beside it wasn't sought. Only the nearest neighbours are listed, so longer bonds may be left out.", "The remaining notes are on the crystal's structure and ground state.", "r²SCAN puts Cu's and Ag's filled d levels too high, so such a compound's gap is typically 0.6 to 1.1 eV too narrow, and can close."], "caution": "Some of these results are doubtful; see the notes after them.", "values": {"host_band_gap_eV": 1.75, "stable_charges": [0], "transition_levels": [], "formation_energy_with_fermi_level_at_valence_band_top_eV": {"0": -0.1}, "formation_energy_with_fermi_level_in_mid_gap_eV": -0.1, "growth_for_these_energies": {"favours_the_defect": "most", "chemical_potentials_from_elements_at_0_K_eV": {"Cu": -0.05, "Ag": 0.0}, "in_equilibrium_with": ["the phases into which the crystal would decompose, in its place", "solid AgAlSe₂ from the Materials Project", "solid CuAlSe₂ from the Materials Project"]}}, "structure": {"cell": {"a": 5.595, "c": 11.775}, "sites": [["Ag", "2a", 0, 0, 0], ["Cu", "2b", 0, 0, 0.5], ["Al", "4d", 0, 0.5, 0.25], ["Se", "8i", 0.2346, 0.2346, 0.368]], "relaxed_in": "r²SCAN", "starting_structure": "a calculated one from the Alexandria database"}, "ground_state": {"method": "r²SCAN", "program": "our DFT code", "energy_above_hull_meV_per_atom": 34, "magnetic_order": "none"}, "notes_on_the_results": {"notes": ["Aligned by the mean electrostatic potential, HSE06's valence-band top lies 0.59 eV below r²SCAN's, and its conduction-band bottom 0.07 eV above r²SCAN's, whose gap is 1.09 eV with the supercell's settings. Unless it is said below, a deep level stays put while those edges move, so its depth changes by that edge's shift.", "The defect is neutral at every Fermi level, with no level in the gap.", "At a charge of 0, it has 4 Se at 2.45 Å, where Ag had 4 Se at 2.61 Å.", "These energies put the crystal 34 meV per atom above its competing phases of other formulas, so it is taken as level with them, which narrows the chemical potentials' range or fixes them.", "When neutral it costs about nothing, so it mixes freely with the host."]}, "run_times": {"this_property": ["Our DFT code, r²SCAN single point (8 atoms, 75 k-points): 11 s on 4 vCPUs (Intel Xeon Platinum 8488C).", "Our DFT code, HSE06 single point (8 atoms, 75 k-points): 35 s on 16 vCPUs (Intel Xeon).", "Our DFT code, r²SCAN single point with band energies (8 atoms, 147 k-points, bands at 4 k-points): 12 s on 4 vCPUs (Intel Xeon).", "Our DFT code, r²SCAN DFPT Γ-point phonons, permittivity and Born charges with their ground state (8 atoms, 147 k-points, 8×8×8 k-mesh for the density and further k-points of its own for the field's response): 3.2 min on 4 vCPUs (Intel Xeon 6975P-C).", "pydefect, finite-size charge corrections, 11 runs: 2 to 3 s each on 4 vCPUs (Intel Xeon), summing to 32 s.", "Its runs, timed or not, include those on the perfect crystal, and any on an element, but not those behind its hull of competing phases."]}}